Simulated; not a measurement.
{"formula": "CuHg2InS4", "space_group": "Pmn2_1", "property": "point defect", "of": {"defect": "Cu vacancy"}, "method": {"name": "r²SCAN supercell at one k-point, searched from several starting structures in PBEsol, corrected for its size, and set against HSE06's band edges", "program": "VASP 6.6.1, with our DFT code for the band edges and the permittivity, and pydefect 0.10.1 for the correction", "known_error": "This sort of defect wasn't checked systematically, but donors' levels deeper than 0.1 eV were 0.4 eV from measured ones on average, and anion vacancies' 0.6 eV; formation energies were 0.5 eV off for Schottky and Frenkel pairs, nearly all in halides, and a like calculation of neutral oxygen vacancies was 0.8 eV off; those tests had no host whose gap r²SCAN closes."}, "notes": ["Charges from +1 to −1 were calculated, in a supercell of 48 atoms whose images lie 9.7 Å apart. There, at one mean-value k-point, away from Γ, VASP relaxed eight defect structures with PBEsol, and then, with r²SCAN, the best at each charge that the defect held. A relaxation stops, often at its first step in the second functional, once it is predicted to gain under 4 meV more in the first or 8 meV in the second, and that gain is counted. One that runs out of steps may have up to 50 meV left. The size correction (after Kumagai and Oba) uses a static permittivity of 15.2 to 17.7 by axis, from our DFT code's perturbation theory with r²SCAN. That functional gives this crystal next to no gap, so the permittivity is a rough one, from a coarse k-mesh that avoids the points of high symmetry.", "The remaining notes are on the crystal's structure and ground state.", "r²SCAN puts Cu's and Ag's filled d levels too high, so such a compound's gap is typically 0.6 to 1.1 eV too narrow, and can close."], "caution": "Some of these results are doubtful; see the notes after them.", "structure": {"cell": {"a": 8.022, "b": 7.059, "c": 6.648}, "sites": [["Cu", "2a", 0, 0.1621, 0], ["Hg", "4b", 0.2488, 0.3318, 0.4942], ["In", "2a", 0, 0.8377, 0.4979], ["S", "2a", 0, 0.1577, 0.6538], ["S", "2a", 0, 0.8601, 0.1239], ["S", "4b", 0.2359, 0.3202, 0.1069]], "relaxed_in": "r²SCAN", "starting_structure": "a calculated one from the Alexandria database"}, "values": {"host_band_gap_eV": 0.72, "stable_charges": [0, -1], "transition_levels": [{"charges": "0/-1", "above_valence_band_eV": 0.03, "below_conduction_band_eV": 0.69, "kind": "shallow acceptor"}], "formation_energy_with_fermi_level_at_valence_band_top_eV": {"+1": 1.74, "0": 1.06, "-1": 1.09}, "formation_energy_with_fermi_level_in_mid_gap_eV": 0.73, "growth_for_these_energies": {"favours_the_defect": "most", "chemical_potentials_from_elements_at_0_K_eV": {"Cu": -0.45}, "in_equilibrium_with": ["the phases into which the crystal would decompose, in its place", "solid HgS from the Materials Project", "solid CuInS₂ from the Materials Project", "solid Cu₂InS₃ from Alexandria", "solid HgIn₂S₄ from the Materials Project"]}, "opposite_growth": {"chemical_potentials_from_elements_at_0_K_eV": {"Cu": -0.17}, "in_equilibrium_with": ["the phases into which the crystal would decompose, in its place", "elemental Hg", "solid HgS from the Materials Project", "solid CuInS₂ from the Materials Project", "solid Cu₂InS₃ from Alexandria"], "adds_to_formation_energy_eV": 0.29}}, "ground_state": {"method": "r²SCAN", "program": "our DFT code", "energy_above_hull_meV_per_atom": 15, "magnetic_order": "none"}, "notes_on_the_results": {"notes": ["Aligned by the mean electrostatic potential, HSE06's valence-band top lies 0.53 eV below r²SCAN's, and its conduction-band bottom 0.18 eV above r²SCAN's, whose gap is 0.01 eV with the supercell's settings. Since its bands meet or nearly do, r²SCAN's edges needn't be the same states as HSE06's, so whatever rests on them is rough. Spin–orbit coupling is left out, and may narrow that gap by up to a few tenths of an eV. Unless it is said below, a deep level stays put while those edges move, so its depth changes by that edge's shift.", "The level (0/−1) is shallow: no deeper state of its hole was found by a search that began in PBEsol, and a hydrogen-like model with a calculated band mass of 0.6 free-electron masses binds it by roughly 0.029 eV. No positive state was found to be stable in the gap (though the crossing (+1/−1) lies only 0.33 eV inside the valence band).", "At a charge of −1, its 4 nearest S (at first 2.30 Å away) move by under 0.05 Å on average.", "At a charge of +1 it or the atoms near it can rearrange, but the best such structure that was found misses being stable by 0.68 eV where it comes nearest: one S atom nearby moves 1.0 Å towards the site, and then has 1 S at 2.10 Å, while one other S atom moves 0.6 Å.", "These energies put the crystal 15 meV per atom above its competing phases of other formulas, which is within the functional's error, so it is taken as level with them, which narrows the chemical potentials' range or fixes them.", "With so narrow a gap in r²SCAN the bands are far from parabolic, so the band mass is rough, and so is a shallow level's depth. Only the nearest neighbours are listed, so longer bonds may be left out."]}, "run_times": {"this_property": ["Our DFT code, r²SCAN single point (16 atoms, 36 k-points): 11 s on 4 vCPUs (AMD EPYC 9R45).", "Our DFT code, HSE06 single point, 2 runs (16 atoms, 54 k-points): 1.8 to 2.6 min each on 16 vCPUs (AMD EPYC).", "Our DFT code, HSE06 single point with band energies (16 atoms, 54 k-points, bands at 4 k-points): 7.6 min on 16 vCPUs (AMD EPYC).", "Our DFT code, r²SCAN single point with band energies (16 atoms, 54 k-points, bands at 4 k-points): 28 s on 4 vCPUs (Intel Xeon 6975P-C).", "Our DFT code, r²SCAN DFPT permittivity and Born charges with their ground state (16 atoms, 36 k-points): 22 min on 4 vCPUs (AMD EPYC 9R45).", "Our DFT code, r²SCAN DFPT Γ-point phonons with their ground state (16 atoms, 36 k-points): 38 min on 16 vCPUs (AMD EPYC).", "pydefect, finite-size charge corrections, 7 runs: 2 s each on 4 vCPUs, summing to 14 s.", "Its runs, timed or not, include those on the perfect crystal, and any on an element, but not those behind its hull of competing phases."]}}